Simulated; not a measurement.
{"formula": "CePO4", "space_group": "P2_1/c", "property": "the elastic constants, and the bulk, shear and Young's moduli, in a hybrid", "method": {"name": "small strains in a hybrid, starting from the crystal as relaxed in B3LYP", "program": "dft", "run_in": "B3LYP", "as_run": ["The DFT code strained the relaxed crystal in B3LYP. Its stresses aren't corrected for its coarse k-mesh, since we make no such correction for a magnetic insulator."], "in_general": "The crystal is strained slightly along each independent direction, in the hybrid that relaxed it and its own magnetic order. Each cell's atoms are relaxed on a coarse k-mesh, and r²SCAN's change of stress on a fine one corrects for that, except in a magnetic or correlated insulator, or where a strain nearly closes r²SCAN's gap. The moduli are Hill's means at 0 K. The DFT code relaxes the crystal and each strained cell's atoms, and gives the stresses. Our own scripts combine them and fit the constants."}, "notes": ["The DFT code strained the relaxed crystal in B3LYP. Its stresses aren't corrected for its coarse k-mesh, since we make no such correction for a magnetic insulator."], "values": {"bulk_modulus_in_GPa": 109, "shear_modulus_in_GPa": 51, "Young's_modulus_in_GPa": 133}, "structure": {"cell": {"a": 6.539, "b": 7.109, "c": 8.274, "beta": 125.89}, "sites": [["Ce", "4e", 0.1898, 0.1576, 0.2868], ["P", "4e", 0.3052, 0.6605, 0.1957], ["O", "4e", 0.1174, 0.6724, 0.618], ["O", "4e", 0.1887, 0.506, 0.2486], ["O", "4e", 0.3348, 0.6009, 0.0313], ["O", "4e", 0.4245, 0.2112, 0.1288]], "relaxed_in": "B3LYP", "starting_structure": "a measured one from the Crystallography Open Database"}, "notes_on_the_results": {"notes": ["Elastic constants in GPa (atoms relaxed under strains of about 1%, x along a and y in the plane of a and b): C₁₁ = 232, C₁₂ = 71.3, C₁₃ = 71.6, C₂₂ = 187, C₂₃ = 71.5, C₃₃ = 157, C₄₄ = 50.0, C₅₅ = 46.9, C₆₆ = 46.0, C₁₅ = −1.2, C₂₅ = −14.7, C₃₅ = −13.3, C₄₆ = −9.6.", "A polycrystal, by Hill's mean: bulk modulus 109 GPa, shear modulus 51.2 GPa, Young's modulus 133 GPa, Poisson's ratio 0.30."]}, "run_times": {"this_calculation": ["B3LYP relaxation in a fixed cell for the elastic constants, 9 runs (24 atoms, 30 k-points, spin-polarised): from 18 min (4 steps) to 1.9 h (8 steps) on 16 vCPUs, summing to 9.8 h."]}}